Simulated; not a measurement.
{"series": "Wet etching of Si(OSiH₃)F₂–OSiH₃, with no further water molecules", "what_changes": "the etchant", "about": "These values are gathered from the members' own records, and the series may have further members that aren't given here. A pair of members is compared in the methods that have both. The methods disagree on it if two put it in opposite orders, each by more than any stated margin, and it's otherwise too close to tell if one is within that margin. Signs are counted likewise. A percentage is null where the mean size is within the margin. Agreement between methods doesn't show that they're right.", "quantities": [{"quantity": "the free-energy barrier at 25 °C, in kJ/mol, as the largest rise from the separate reactants, their complex or an intermediate", "methods_and_checks": ["Each cluster is a free molecule, whose name gives the bond that breaks after a dash, or as atoms 1 and 2 of its SMILES, and one step's rate isn't a film's etch rate. The functionals' values are def2-TZVPD single points by PySCF 2.15.1, in SMD water unless another continuum is named, on B3LYP-D4's structures, which a learned potential proposed, and with B3LYP-D4's vibrations. Any CCSD(T) is Psi4 1.11's DLPNO, with MP2's correction to the basis limit and ωB97M-V's solvation. The separate reactants are the cluster alone, and the etchant with its waters, each at 1 mol/L but for water, which is pure. Every method's barrier is along the path whose top is the lowest found by ωB97M-V, though it may start from a minimum beside that path, and every method's highest free energy is on that same path, which needn't be the lowest by the other methods. These calculations missed their check against measurements. ωB97M-V's barriers are 13 kJ/mol (17%) off on average for molecules in water, and order 49 of 53 clearly different pairs rightly, but its differences are about as far off as the measured ones are large. Against films' etch rates it's 27 kJ/mol (30%) off for Si, Ge and their compounds, and 44 (54%) too low for metals' oxides. It orders only 24 of 35 clear pairs of films rightly, and wrongly makes nitride faster than silica in dilute HF, and Ge slower than Si in H₂O₂.", {"for": ["OH⁻", "H₃O⁺ (hydrolysis)", "F⁻", "HF₂⁻"], "about": "The continuum alone hydrates a small ion too weakly, so with few waters the separate reactants lie too high, by tens of kJ/mol where there are none, and the levels above them are too low. The barrier can still be much higher, with so little water to carry a proton or hydrate the group that leaves."}, {"for": ["OH⁻", "H₃O⁺ (hydrolysis)"], "about": "Water's own path also runs in such a bath, so a barrier above water's doesn't mean that this etchant slows the step."}], "members": [{"member": "water", "note": "Direct.", "ωB97M-V": 126.0, "PBE0-D3(BJ)": 123.1, "r²SCAN-D4": 117.3, "LC-ωPBE-D3(BJ)": 124.4, "CCSD(T)": 138.8, "ωB97M-V in C-PCM": 127.1}, {"member": "OH⁻", "note": "Associative.", "ωB97M-V": 71.7, "PBE0-D3(BJ)": 67.6, "r²SCAN-D4": 67.0, "LC-ωPBE-D3(BJ)": 75.9, "CCSD(T)": 69.9, "ωB97M-V in C-PCM": 69.7}, {"member": "H₃O⁺ (hydrolysis)", "note": "Associative. Its record lists a doubt.", "ωB97M-V": 102.4, "PBE0-D3(BJ)": 105.1, "r²SCAN-D4": 105.9, "LC-ωPBE-D3(BJ)": 105.5, "CCSD(T)": 107.7, "ωB97M-V in C-PCM": 86.0}, {"member": "HF", "note": "Associative.", "ωB97M-V": 107.8, "PBE0-D3(BJ)": 109.3, "r²SCAN-D4": 99.4, "LC-ωPBE-D3(BJ)": 109.6, "CCSD(T)": 120.8, "ωB97M-V in C-PCM": 111.6}, {"member": "F⁻", "note": "Associative. Its record lists a doubt.", "ωB97M-V": 121.6, "PBE0-D3(BJ)": 116.7, "r²SCAN-D4": 118.3, "LC-ωPBE-D3(BJ)": 124.0, "CCSD(T)": 115.6, "ωB97M-V in C-PCM": 138.9}, {"member": "HF₂⁻", "note": "Associative.", "ωB97M-V": 67.9, "r²SCAN-D4": 62.1, "LC-ωPBE-D3(BJ)": 66.8, "ωB97M-V in C-PCM": 69.5}, {"member": "H₃PO₄", "note": "Associative.", "ωB97M-V": 62.8, "PBE0-D3(BJ)": 59.0, "r²SCAN-D4": 55.0, "LC-ωPBE-D3(BJ)": 57.1, "CCSD(T)": 73.7, "ωB97M-V in C-PCM": 63.2}]}, {"quantity": "the path's highest free energy above the separate reactants at 25 °C, in kJ/mol", "methods_and_checks": ["Each cluster is a free molecule, whose name gives the bond that breaks after a dash, or as atoms 1 and 2 of its SMILES, and one step's rate isn't a film's etch rate. The functionals' values are def2-TZVPD single points by PySCF 2.15.1, in SMD water unless another continuum is named, on B3LYP-D4's structures, which a learned potential proposed, and with B3LYP-D4's vibrations. Any CCSD(T) is Psi4 1.11's DLPNO, with MP2's correction to the basis limit and ωB97M-V's solvation. The separate reactants are the cluster alone, and the etchant with its waters, each at 1 mol/L but for water, which is pure. Every method's barrier is along the path whose top is the lowest found by ωB97M-V, though it may start from a minimum beside that path, and every method's highest free energy is on that same path, which needn't be the lowest by the other methods. These calculations missed their check against measurements. ωB97M-V's barriers are 13 kJ/mol (17%) off on average for molecules in water, and order 49 of 53 clearly different pairs rightly, but its differences are about as far off as the measured ones are large. Against films' etch rates it's 27 kJ/mol (30%) off for Si, Ge and their compounds, and 44 (54%) too low for metals' oxides. It orders only 24 of 35 clear pairs of films rightly, and wrongly makes nitride faster than silica in dilute HF, and Ge slower than Si in H₂O₂.", {"for": ["OH⁻", "H₃O⁺ (hydrolysis)", "F⁻", "HF₂⁻"], "about": "The continuum alone hydrates a small ion too weakly, so with few waters the separate reactants lie too high, by tens of kJ/mol where there are none, and the levels above them are too low. The barrier can still be much higher, with so little water to carry a proton or hydrate the group that leaves."}, {"for": ["OH⁻", "H₃O⁺ (hydrolysis)"], "about": "Water's own path also runs in such a bath, so a barrier above water's doesn't mean that this etchant slows the step."}], "members": [{"member": "water", "ωB97M-V": 126.0, "PBE0-D3(BJ)": 123.1, "r²SCAN-D4": 117.3, "LC-ωPBE-D3(BJ)": 124.4, "CCSD(T)": 138.8, "ωB97M-V in C-PCM": 127.1}, {"member": "OH⁻", "ωB97M-V": 37.2, "PBE0-D3(BJ)": 41.5, "r²SCAN-D4": 34.0, "LC-ωPBE-D3(BJ)": 44.2, "CCSD(T)": 42.8, "ωB97M-V in C-PCM": 33.8}, {"member": "H₃O⁺ (hydrolysis)", "ωB97M-V": 102.4, "PBE0-D3(BJ)": 105.1, "r²SCAN-D4": 105.9, "LC-ωPBE-D3(BJ)": 105.5, "CCSD(T)": 107.7, "ωB97M-V in C-PCM": 86.0}, {"member": "HF", "ωB97M-V": 107.8, "PBE0-D3(BJ)": 109.3, "r²SCAN-D4": 99.4, "LC-ωPBE-D3(BJ)": 109.6, "CCSD(T)": 120.8, "ωB97M-V in C-PCM": 111.6}, {"member": "F⁻", "ωB97M-V": 30.4, "PBE0-D3(BJ)": 32.0, "r²SCAN-D4": 20.2, "LC-ωPBE-D3(BJ)": 42.3, "CCSD(T)": 26.8, "ωB97M-V in C-PCM": 50.4}, {"member": "HF₂⁻", "ωB97M-V": 54.1, "r²SCAN-D4": 48.8, "LC-ωPBE-D3(BJ)": 65.2, "ωB97M-V in C-PCM": 59.5}, {"member": "H₃PO₄", "ωB97M-V": 62.8, "PBE0-D3(BJ)": 59.0, "r²SCAN-D4": 55.0, "LC-ωPBE-D3(BJ)": 57.1, "CCSD(T)": 73.7, "ωB97M-V in C-PCM": 63.2}]}, {"quantity": "the free energy of the whole reaction with the neutral reagent, between separate molecules with no explicit water at 25 °C, in kJ/mol", "methods_and_checks": ["Each cluster is a free molecule, whose name gives the bond that breaks after a dash, or as atoms 1 and 2 of its SMILES, and one step's rate isn't a film's etch rate. The functionals' values are def2-TZVPD single points by PySCF 2.15.1, in SMD water unless another continuum is named, on B3LYP-D4's structures, which a learned potential proposed, and with B3LYP-D4's vibrations. Any CCSD(T) is Psi4 1.11's DLPNO, with MP2's correction to the basis limit and ωB97M-V's solvation. The separate reactants are the cluster alone, and the etchant with its waters, each at 1 mol/L but for water, which is pure.", "Against eight measured equilibria, ωB97M-V's net reactions are 28 kJ/mol (109%) too favourable for the four in which HF replaces a borate's OH, and 6 (47%) off on average for the rest.", {"for": ["HF"], "about": "Against the NBS tables (Wagman et al., J. Phys. Chem. Ref. Data 11, Suppl. 2, 1982), ωB97M-V in SMD hydrates a lone HF 14 kJ/mol (43%) too weakly, and a water 4 kJ/mol (16%) too strongly, which by itself makes the side with HF too high."}], "members": [{"member": "water", "ωB97M-V": 6.5, "PBE0-D3(BJ)": 7.6, "r²SCAN-D4": 5.5, "LC-ωPBE-D3(BJ)": 9.4, "CCSD(T)": 9.1, "ωB97M-V in C-PCM": 7.0}, {"member": "HF", "ωB97M-V": -13.7, "PBE0-D3(BJ)": -11.6, "r²SCAN-D4": -17.3, "LC-ωPBE-D3(BJ)": -9.1, "CCSD(T)": -13.4, "ωB97M-V in C-PCM": -10.6}, {"member": "H₃PO₄", "ωB97M-V": 22.4, "PBE0-D3(BJ)": 22.9, "r²SCAN-D4": 22.5, "LC-ωPBE-D3(BJ)": 22.6, "CCSD(T)": 23.3, "ωB97M-V in C-PCM": 24.5}], "agreement": {"margin": 4.0, "all methods": {"on_each_member's_sign": {"agree": 3, "disagree": 0}, "on_each_pair's_order": {"agree": 3, "disagree": 0}}, "PBE0-D3(BJ) against ωB97M-V": {"on_each_member's_sign": {"agree": 3, "disagree": 0}, "on_each_pair's_order": {"agree": 3, "disagree": 0}, "mean_difference": 1.23, "mean_absolute_difference_as_percent_of_the_mean_size": 8.7, "mean_absolute_difference_in_changes_between_members_as_percent_of_their_mean_size": 4.4}, "r²SCAN-D4 against ωB97M-V": {"on_each_member's_sign": {"agree": 3, "disagree": 0}, "on_each_pair's_order": {"agree": 3, "disagree": 0}, "mean_difference": -1.5, "mean_absolute_difference_as_percent_of_the_mean_size": 11.0, "mean_absolute_difference_in_changes_between_members_as_percent_of_their_mean_size": 10.2}, "LC-ωPBE-D3(BJ) against ωB97M-V": {"on_each_member's_sign": {"agree": 3, "disagree": 0}, "on_each_pair's_order": {"agree": 3, "disagree": 0}, "mean_difference": 2.57, "mean_absolute_difference_as_percent_of_the_mean_size": 18.1, "mean_absolute_difference_in_changes_between_members_as_percent_of_their_mean_size": 12.2}, "CCSD(T) against ωB97M-V": {"on_each_member's_sign": {"agree": 3, "disagree": 0}, "on_each_pair's_order": {"agree": 3, "disagree": 0}, "mean_difference": 1.27, "mean_absolute_difference_as_percent_of_the_mean_size": 8.9, "mean_absolute_difference_in_changes_between_members_as_percent_of_their_mean_size": 6.4}, "ωB97M-V in C-PCM against ωB97M-V": {"on_each_member's_sign": {"agree": 3, "disagree": 0}, "on_each_pair's_order": {"agree": 3, "disagree": 0}, "mean_difference": 1.9, "mean_absolute_difference_as_percent_of_the_mean_size": 13.4, "mean_absolute_difference_in_changes_between_members_as_percent_of_their_mean_size": 7.2}}}]}